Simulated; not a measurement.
{"material": "amorphous SiO₂/largely crystalline HfO₂ with an oxide layer of 75% V and 25% W", "family": "dipole layers between amorphous silica and largely crystalline hafnia", "design": {"dopant": "W", "codopant": "V", "share": 75}, "added_cations_1e14_per_cm2": {"V": 5.44, "W": 1.81}, "method": "Learned potentials made this structure. NEP89 quenched the two films, and PET-MAD relaxed them, and then, with every mass set to 25 u, melted the middle of the stack at 5000 K, held it at 3200 K for 4.5 ps, cooled it to 1400 K in 9 ps and then to 100 K, and relaxed it. r²SCAN at 500 eV (PAW, Γ point, dipole correction) then relaxed it for up to 12 steps, towards 0.12 eV/Å. Atoms tagged 0 stayed where the potentials put them, and those tagged 2 moved as one body. The undoped stacks' and crystalline oxides' values were calculated beforehand in the DFT code, with the same PAW files. A threshold shift is the vacuum step of a blank, which is the same stack with a layer of HfO₂, less this stack's.", "check_against_measurements": "This method missed its check: for six elements, differences between mean shifts were 0.32 V off, where 0.25 was allowed and predicting no change gives 0.44. That supports a large change's direction, and not its size. The other quantities are unchecked. No measured shift was compared for V. No measured shift was compared for W.", "limits": "There is no silicon channel, gate metal or fixed charge, and the layer was put at the interface by hand. The potentials have no explicit long-range electrostatics. PET-MAD's energies favour large dipoles more than r²SCAN's do, so it probably exaggerates differences between layers. The slab's free faces can set its gap. The melt's height is fixed by an assumed volume for each oxide, which the added thickness mostly repeats.", "note": "This is one small glass. Its step scatters from glass to glass by 0.6 to 1.2 V, depending on the layer, so only the mean of many is a prediction. A state's shares are as the DFT code divides it among the atoms, and another division would give other shares.", "zero_of_the_shifts": "The blank only adds HfO₂ to HfO₂, which should shift nothing, yet its vacuum step lies 0.26 ± 0.05 V from that of the stack with no layer, for an unknown cause. So the zero of these shifts is unsure by about that much, and those from the blank were mostly more negative than the measured ones. This layer's mean shift is negative from the blank and positive from the stack with no layer, so the calculation doesn't show which way it moves a threshold.", "threshold_shift_of_all_cells_V": {"mean": -0.19, "standard_error": 0.072, "cells": 119, "mean_from_the_stack_with_no_layer": 0.081}, "r2SCAN": {"vacuum_step_hafnia_less_silica_eV": -1.726, "slab_gap_eV": 2.592, "highest_filled_state_shares": {"O": 0.95, "Si": 0.0, "Hf": 0.03, "W": 0.01, "V": 0.01}, "lowest_empty_state_shares": {"O": 0.27, "Si": 0.0, "Hf": 0.02, "W": 0.02, "V": 0.69}, "threshold_shift_V": 0.437, "largest_force_left_eV_per_angstrom": 0.643, "dopants": {"V": {"effective_coordination_number": 3.94, "oxygen_bond_angstrom": 1.732, "share_of_its_oxygens_on_Si": 0.0, "share_of_its_oxygens_on_Hf": 0.76}, "W": {"effective_coordination_number": 4.64, "oxygen_bond_angstrom": 1.849, "share_of_its_oxygens_on_Si": 0.09, "share_of_its_oxygens_on_Hf": 0.45}}, "Si_O_Si_bridges": 47, "oxygens_on_one_Si": 2, "O_O_bonds": 0}, "structure_from_the_learned_potentials": {"cell_angstrom": [10.5, 10.5, 30.0], "elements": "O O O Si O Si Si Si Si O O O Si O O Si O O Si O Si O O Si O Si O Si O Si O O O O O Si O O Si O Si O O O O O O Si O O O O O O O Si O Si Si Si Si O Si O O O O O Si O O O O Hf O Hf Hf O O O O O O O O O Hf Hf O O O Hf O Hf O O O O Hf O Hf O O O Hf O Hf Hf O O O O Hf Hf Hf O Hf Hf O Hf O O O Hf Hf Hf O O O Hf O Hf O O O O O O O O Hf O O O O O O O W O V O O O O O O V O V V V O V O O O O O W O O O", "tags": "10100111100101111100001100001000111111010101001000010001111010110101010022122122122221112121112222212211211121221221111211112212122111212111122211111111111111111111111111111", "positions_angstrom": [[3.916, 3.371, 11.201], [8.64, 5.703, 7.506], [2.421, 9.859, 9.054], [5.654, 4.928, 6.697], [6.681, 10.021, 8.806], [6.031, 0.992, 9.122], [0.606, 3.907, 11.798], [3.31, 4.847, 11.454], [1.597, 4.816, 9.176], [6.353, 4.644, 8.143], [8.553, 8.902, 7.388], [0.607, 2.336, 12.191], [1.719, 0.686, 8.487], [7.877, 1.187, 12.907], [7.656, 6.1, 11.77], [10.241, 9.072, 10.847], [4.596, 1.078, 9.897], [0.493, 10.227, 11.704], [2.967, 1.622, 5.918], [2.766, 3.223, 5.607], [8.082, 9.222, 8.886], [2.188, 3.916, 7.976], [7.693, 7.813, 9.63], [1.289, 1.098, 11.401], [8.873, 7.211, 5.359], [7.969, 4.474, 8.353], [9.904, 9.843, 5.347], [2.728, 4.519, 6.561], [9.696, 4.547, 12.236], [0.227, 0.651, 5.888], [0.451, 7.987, 6.729], [4.494, 1.259, 5.425], [7.23, 3.549, 12.031], [9.356, 9.832, 9.689], [8.407, 4.472, 9.879], [2.445, 8.312, 9.438], [1.272, 1.479, 9.813], [6.115, 8.081, 11.681], [8.563, 2.838, 5.965], [2.846, 1.005, 11.862], [8.208, 5.837, 5.936], [7.064, 1.655, 10.23], [2.876, 1.287, 7.512], [5.42, 1.599, 12.308], [8.455, 3.114, 7.579], [5.592, 3.574, 5.831], [2.84, 5.431, 10.018], [9.53, 8.482, 6.175], [0.432, 0.506, 7.504], [6.58, 5.996, 5.888], [1.726, 0.815, 5.226], [0.952, 8.134, 10.204], [4.114, 5.325, 6.822], [0.811, 6.047, 8.515], [7.326, 1.817, 5.55], [7.638, 7.611, 11.239], [2.838, 0.023, 17.469], [4.163, 1.762, 11.314], [4.568, 7.575, 11.797], [1.43, 6.865, 7.263], [6.945, 1.959, 11.856], [1.761, 5.754, 6.112], [8.258, 4.648, 11.482], [0.649, 4.02, 10.179], [8.563, 4.352, 5.28], [4.362, 5.958, 12.0], [5.712, 1.647, 7.664], [3.64, 8.064, 10.543], [5.797, 2.002, 6.093], [9.069, 8.303, 11.731], [2.737, 7.598, 7.893], [9.898, 2.016, 5.584], [8.119, 3.045, 22.96], [9.593, 10.044, 24.345], [1.216, 5.975, 18.778], [9.595, 3.044, 24.345], [1.756, 8.294, 23.242], [2.728, 7.8, 17.777], [0.389, 4.792, 24.713], [2.869, 6.544, 22.957], [1.397, 8.289, 21.033], [5.59, 6.546, 22.764], [8.448, 1.295, 24.774], [3.197, 4.794, 24.772], [8.117, 6.547, 22.961], [9.006, 9.925, 19.339], [5.726, 6.584, 20.395], [9.878, 1.087, 18.272], [0.388, 8.295, 24.716], [3.743, 9.82, 19.591], [5.589, 10.044, 22.764], [0.097, 9.859, 20.722], [4.688, 6.681, 15.606], [0.276, 6.584, 20.544], [0.342, 3.043, 22.757], [5.637, 1.294, 24.72], [2.871, 3.044, 22.957], [8.448, 8.296, 24.774], [4.343, 3.043, 24.347], [9.517, 1.694, 20.192], [7.006, 1.295, 23.249], [3.196, 1.295, 24.77], [5.222, 7.982, 18.796], [6.709, 2.849, 18.864], [7.008, 4.795, 23.247], [7.43, 9.314, 14.949], [7.834, 4.608, 18.99], [8.167, 1.171, 14.872], [0.34, 10.043, 22.758], [9.488, 4.776, 20.233], [0.34, 6.545, 22.758], [8.449, 4.797, 24.773], [2.766, 4.8, 19.311], [7.004, 8.296, 23.25], [1.758, 4.793, 23.242], [1.499, 4.871, 21.114], [0.856, 6.937, 16.959], [0.24, 3.125, 20.668], [9.666, 7.428, 15.693], [4.34, 10.044, 24.348], [6.451, 8.373, 21.114], [9.319, 3.147, 17.969], [7.668, 6.666, 19.491], [2.816, 1.308, 19.486], [1.757, 1.295, 23.241], [9.593, 6.545, 24.345], [6.624, 4.688, 20.921], [5.638, 4.794, 24.718], [8.2, 5.16, 17.0], [4.341, 6.543, 24.348], [5.592, 3.043, 22.763], [5.604, 2.814, 20.706], [4.574, 9.082, 16.334], [6.213, 0.173, 18.629], [3.195, 8.294, 24.77], [1.476, 2.945, 19.099], [0.388, 1.295, 24.713], [3.868, 3.253, 19.893], [6.807, 1.219, 21.146], [9.395, 8.109, 20.875], [5.598, 10.149, 20.574], [2.868, 10.045, 22.958], [8.117, 10.045, 22.961], [5.636, 8.294, 24.723], [10.012, 7.433, 18.563], [0.732, 1.338, 16.584], [3.867, 6.085, 20.295], [0.541, 9.114, 16.831], [3.634, 8.12, 15.051], [4.38, 1.847, 17.867], [1.594, 10.402, 16.345], [7.976, 8.496, 17.501], [3.375, 4.946, 17.37], [9.758, 10.284, 14.73], [4.306, 1.181, 20.937], [0.988, 0.144, 19.097], [5.868, 5.404, 18.418], [9.395, 4.084, 16.486], [8.974, 2.992, 15.205], [5.992, 1.586, 17.694], [8.568, 8.154, 19.078], [4.972, 5.336, 16.877], [1.947, 4.666, 12.362], [3.973, 8.85, 18.077], [5.566, 4.107, 16.081], [1.54, 1.327, 21.182], [4.067, 8.198, 13.263], [6.508, 1.498, 16.046], [0.304, 5.016, 16.326], [8.907, 9.072, 15.85], [2.518, 9.725, 14.968], [8.692, 0.333, 16.845], [2.13, 7.167, 15.301]]}, "structure_after_r2SCAN": {"cell_angstrom": [10.5, 10.5, 30.0], "elements": "O O O Si O Si Si Si Si O O O Si O O Si O O Si O Si O O Si O Si O Si O Si O O O O O Si O O Si O Si O O O O O O Si O O O O O O O Si O Si Si Si Si O Si O O O O O Si O O O O Hf O Hf Hf O O O O O O O O O Hf Hf O O O Hf O Hf O O O O Hf O Hf O O O Hf O Hf Hf O O O O Hf Hf Hf O Hf Hf O Hf O O O Hf Hf Hf O O O Hf O Hf O O O O O O O O Hf O O O O O O O W O V O O O O O O V O V V V O V O O O O O W O O O", "tags": "10100111100101111100001100001000111111010101001000010001111010110101010022122122122221112121112222212211211121221221111211112212122111212111122211111111111111111111111111111", "positions_angstrom": [[3.985, 3.368, 11.184], [8.64, 5.703, 7.506], [2.417, 9.862, 9.05], [5.654, 4.928, 6.697], [6.681, 10.021, 8.806], [6.023, 0.99, 9.104], [0.643, 3.896, 11.798], [3.35, 4.834, 11.436], [1.602, 4.817, 9.174], [6.353, 4.644, 8.143], [8.553, 8.902, 7.388], [0.626, 2.317, 12.184], [1.719, 0.686, 8.487], [8.0, 1.038, 12.62], [7.683, 6.076, 11.749], [10.271, 9.064, 10.82], [4.604, 1.045, 9.902], [0.544, 10.218, 11.664], [2.967, 1.622, 5.918], [2.766, 3.223, 5.607], [8.082, 9.222, 8.886], [2.188, 3.916, 7.976], [7.745, 7.789, 9.599], [1.337, 1.092, 11.388], [8.873, 7.211, 5.359], [7.969, 4.474, 8.353], [9.904, 9.843, 5.347], [2.728, 4.519, 6.561], [9.746, 4.56, 12.237], [0.227, 0.651, 5.888], [0.451, 7.987, 6.729], [4.494, 1.259, 5.425], [7.327, 3.502, 12.048], [9.361, 9.834, 9.688], [8.432, 4.461, 9.873], [2.458, 8.314, 9.415], [1.306, 1.494, 9.81], [6.165, 8.064, 11.576], [8.563, 2.838, 5.965], [2.885, 1.022, 11.875], [8.208, 5.837, 5.936], [7.057, 1.733, 10.136], [2.876, 1.287, 7.512], [5.495, 1.585, 12.276], [8.455, 3.114, 7.579], [5.592, 3.574, 5.831], [2.854, 5.414, 10.009], [9.53, 8.482, 6.175], [0.432, 0.506, 7.504], [6.58, 5.996, 5.888], [1.726, 0.815, 5.226], [0.979, 8.12, 10.184], [4.114, 5.325, 6.822], [0.811, 6.047, 8.515], [7.326, 1.817, 5.55], [7.694, 7.58, 11.208], [3.22, 0.09, 17.266], [4.211, 1.756, 11.316], [4.63, 7.569, 11.69], [1.43, 6.865, 7.263], [6.998, 1.941, 11.77], [1.761, 5.754, 6.112], [8.309, 4.634, 11.477], [0.671, 4.012, 10.182], [8.563, 4.352, 5.28], [4.402, 5.967, 11.949], [5.712, 1.647, 7.664], [3.683, 8.06, 10.468], [5.797, 2.002, 6.093], [9.128, 8.256, 11.691], [2.737, 7.598, 7.893], [9.898, 2.016, 5.584], [8.278, 2.748, 22.439], [9.751, 9.747, 23.824], [1.732, 6.027, 18.385], [9.753, 2.747, 23.824], [1.914, 7.997, 22.721], [3.06, 7.916, 16.972], [0.547, 4.495, 24.191], [3.027, 6.247, 22.436], [1.565, 8.041, 20.538], [5.748, 6.249, 22.242], [8.606, 0.998, 24.252], [3.355, 4.497, 24.25], [8.276, 6.25, 22.44], [9.105, 9.555, 18.856], [5.913, 6.269, 19.925], [9.837, 0.658, 17.753], [0.546, 7.998, 24.194], [3.862, 9.454, 19.32], [5.747, 9.747, 22.243], [0.233, 9.592, 20.199], [4.923, 6.619, 15.3], [0.529, 6.308, 20.036], [0.501, 2.746, 22.236], [5.795, 0.997, 24.199], [3.029, 2.747, 22.436], [8.607, 7.999, 24.253], [4.501, 2.746, 23.826], [9.709, 1.273, 19.737], [7.164, 0.998, 22.728], [3.354, 0.998, 24.249], [5.369, 7.705, 18.368], [6.925, 2.516, 18.327], [7.166, 4.498, 22.726], [7.51, 8.031, 14.435], [8.011, 4.295, 18.437], [8.679, 1.031, 14.458], [0.498, 9.746, 22.237], [9.698, 4.463, 19.661], [0.499, 6.248, 22.237], [8.608, 4.5, 24.251], [2.937, 4.426, 18.772], [7.162, 7.998, 22.729], [1.916, 4.495, 22.721], [1.669, 4.541, 20.59], [1.17, 6.75, 16.493], [0.338, 2.825, 20.147], [9.95, 7.012, 15.283], [4.498, 9.747, 23.827], [6.647, 8.096, 20.605], [9.515, 2.766, 17.496], [7.841, 6.305, 19.093], [2.973, 1.022, 19.125], [1.915, 0.998, 22.72], [9.752, 6.248, 23.824], [6.827, 4.359, 20.432], [5.796, 4.496, 24.196], [8.504, 4.854, 16.526], [4.499, 6.246, 23.826], [5.75, 2.746, 22.242], [5.789, 2.525, 20.16], [4.944, 9.118, 15.926], [5.95, -0.086, 18.051], [3.354, 7.997, 24.248], [1.661, 2.68, 18.666], [0.546, 0.998, 24.192], [4.167, 2.804, 19.022], [6.983, 0.941, 20.604], [9.588, 7.793, 20.37], [5.754, 9.868, 20.097], [3.026, 9.747, 22.436], [8.275, 9.748, 22.44], [5.794, 7.997, 24.201], [10.117, 6.915, 18.087], [0.732, 0.93, 16.112], [4.146, 5.502, 19.882], [0.629, 8.786, 16.501], [3.812, 8.022, 14.886], [4.775, 1.928, 16.697], [1.773, 10.115, 16.344], [8.098, 8.06, 17.061], [3.567, 4.763, 16.861], [9.586, 9.743, 14.129], [4.477, 0.946, 20.529], [1.087, -0.165, 18.473], [6.111, 5.129, 17.901], [9.776, 3.816, 16.09], [9.539, 2.852, 14.693], [6.226, 1.392, 16.989], [8.744, 7.736, 18.616], [5.175, 5.15, 16.374], [1.998, 4.629, 12.355], [4.36, 8.856, 17.656], [5.784, 4.053, 15.421], [1.652, 0.941, 20.66], [4.167, 8.271, 13.118], [6.975, 1.468, 15.416], [0.693, 4.711, 16.131], [8.902, 8.492, 15.311], [2.591, 9.597, 14.919], [8.696, -0.128, 16.296], [2.334, 6.941, 14.818]]}, "run_times": ["melt and quench of 2 cells with the learned potential PET-MAD, 64 runs (173 atoms): 3,516 to 6,441 s each on 4 vCPUs (AMD EPYC).", "r²SCAN relaxation, 128 runs (173 atoms): 107 to 1,546 s each on 16 vCPUs (AMD EPYC, Intel Xeon).", "HSE06 single point, 4 runs (173 atoms): 647 to 3,188 s each on 16 vCPUs (AMD EPYC, Intel Xeon)."]}